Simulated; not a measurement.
{"formula": "LaAuGa5", "space_group": "P4/mmm", "property": "orbital make-up of the electronic states", "method": {"name": "r²SCAN, with Löwdin's projections of the states", "program": "our DFT code", "known_error": "In our tests on 61 crystals, our DFT code and VASP agreed within 0.05 eV on a centre and 1 point on a share nine times in ten, but another choice of orbitals often changes a share by 10 to 60% of itself, and typically moves a centre by 0.1 eV, or by 0.3 for an early metal's d and 0.7 for a metal's p."}, "notes": ["Our DFT code projects the states on free atoms' orbitals, made orthogonal by Löwdin's method, and our own script averages over energy, so counts and shares are approximate.", "A shell's centre is the mean energy of the middle 80% of its filled states, over all its element's atoms, and its marks are the means around their 10% and 90% points. Its count includes its share of the bonds, so a formally empty shell has one too.", "Energies are from the Fermi level, and states are counted down to −12 eV, or −17 for La 5d, Ga 4s and Ga 4p. A shell may have gaps between its marks, so its centre is a mean and needn't be a level. Weight in a distant band can pull a mark far out, and the centre too.", "Densities of states are of both spins, and are converged to about 5%, except beside narrow peaks and in dips. Those at the Fermi level are averaged over about 0.1 eV, so beside a steep edge they take in its tail.", "The rest of the states lies in shells that aren't named, such as most elements' outer s, or in no orbital, as between the atoms. Most metals' empty p shells aren't projected on, so their neighbours' counts and shares take in part of that weight.", "The d shell of La is wide enough to take in part of the neighbours' states, so its weight in the filled states and at the Fermi level can be too high.", "The f shell of La is empty in the free atom, so its count is mixed in from other states, and its weight in the filled states and at the Fermi level depends much on the projection.", "These states are calculated without spin–orbit coupling, which would split Au 5d."], "values": {"filled_shells": {"La 5d": {"electrons_per_atom": 2.5, "centre_eV": -3.09, "lower_mark_eV": -7.1, "upper_mark_eV": -0.6}, "La 4f": {"electrons_per_atom": 0.2, "centre_eV": -1.29, "lower_mark_eV": -4.4, "upper_mark_eV": -0.1}, "Au 5d": {"electrons_per_atom": 9.4, "centre_eV": -5.99, "lower_mark_eV": -7.3, "upper_mark_eV": -4.4}, "Ga 4s": {"electrons_per_atom": 1.2, "centre_eV": -6.04, "lower_mark_eV": -9.0, "upper_mark_eV": -2.1}, "Ga 4p": {"electrons_per_atom": 1.8, "centre_eV": -3.39, "lower_mark_eV": -8.0, "upper_mark_eV": -0.7}}, "states_at_the_fermi_level_per_eV_per_atom": 0.38, "mean_states_per_eV_per_atom_in_ranges_from_the_fermi_level": {"−1.5 to 0 eV": 0.35, "−0.3 to 0 eV": 0.38, "0 to 0.3 eV": 0.37, "0 to 1.5 eV": 0.4}, "shares_at_the_fermi_level_percent": {"Ga 4p": 56, "Ga 4s": 16, "La 5d": 14, "La 4f": 7, "Au 5d": 4, "the rest": 4}, "states_at_the_fermi_level_per_eV_per_atom_of_its_element": {"La 5d": 0.38, "La 4f": 0.18, "Au 5d": 0.1, "Ga 4s": 0.084, "Ga 4p": 0.3}}, "structure": {"cell": {"a": 4.522, "c": 7.05}, "sites": [["La", "1a", 0, 0, 0], ["Au", "1b", 0, 0, 0.5], ["Ga", "1c", 0.5, 0.5, 0], ["Ga", "4i", 0, 0.5, 0.2984]], "relaxed_in": "r²SCAN", "starting_structure": "a calculated one from the Alexandria database"}, "ground_state": {"method": "r²SCAN", "program": "our DFT code", "energy_above_hull_meV_per_atom": 160, "magnetic_order": "none"}, "notes_on_the_results": {"notes": ["Within 1.5 eV of the Fermi level the density of states, per eV and atom and averaged over about 0.1 eV, is highest (0.52) at the upper end of that range. Within 1.5 eV of the Fermi level it is lowest (0.27) at −0.70 eV."]}, "run_times": {"this_property": ["Our DFT code, r²SCAN single point with density of states (7 atoms, 320 k-points, 2,250-point k-mesh for the density of states): 25 s on 4 vCPUs (AMD EPYC)."]}}